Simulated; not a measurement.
{"series": "the O 1s line of O that is bonded to one Hf, one La and one Si at an interface, from that of the amorphous SiO₂ there, by the stack", "what_changes": "the stack, and the atom's own place and strain", "about": "These values are gathered from the members' own records, and the series may have further members that aren't given here. A pair of members is compared in the methods that have both. The methods disagree on it if two put it in opposite orders, each by more than any stated margin, and it's otherwise too close to tell if one is within that margin. Signs are counted likewise. A percentage is null where the mean size is within the margin. Agreement between methods doesn't show that they're right.", "quantities": [{"quantity": "its shift, in eV", "methods_and_checks": ["XPS binding energies by ΔSCF in VASP 6.6.1, with plane waves to 420 eV and PAW potentials, in the screened hybrid HSE06, the meta-GGA r²SCAN and the GGA PBEsol, each self-consistent. A binding energy is the total energy with one core electron taken from one atom, less the ground state's, with the atoms held. The valence electrons relax about the hole. The hole is spherical and has no spin, and the other core electrons are frozen, so there are no multiplets, spin–orbit splittings, satellites or widths. The structures were relaxed beforehand in our DFT code's HSE06. The runs have the one k-point (¼, ¼, ¼). The electron leaves the cell, and the hole's periodic images are removed by this study's own solution of Komsa and Pasquarello's model, with the layers' calculated optical permittivities. That leaves a lone hole at its nearest interface, with the thick layer on each side going on for ever, and with any layer of under 8.5 Å between them as it is. No layer has free carriers. Each binding energy is calculated as a difference from the same line in a gas, and put on an absolute scale by the measured O 1s at 539.9 eV in H₂O (as given in Huang, J. Chem. Theory Comput., 20, 7990, 2024). A shift uses no measured value. The valence edge of Si is its bulk's, at the layer's middle in the clean stack, in each functional's own bands, and a crystal's includes spin–orbit coupling. Its distance from this cell's last filled level is our DFT code's, with r²SCAN's for PBEsol. A measurement from the Fermi level is higher by that level's height over the edge. Against measurements, this study's HSE06 values (r²SCAN's at metals) were off on average by 0.32 eV (28.4%) in 55 shifts of atoms at interfaces or defects (with the right sign in 50 of the 51 of 0.3 eV or more), 0.33 eV (12.1%) in 16 shifts between layers (with the right sign in 16 of the 16 of 0.3 eV or more) and 0.42 eV (42% of a typical shift of 1 eV) in 38 lines counted from another element's or from a metal's Fermi level. Our marks are 25% with nine right signs in ten for each of the first two groups, and 0.5 eV for the third. By those, the first misses. Without GeO₂'s values, whose miss led us to change Ge's PAW file, the first group was 0.29 eV (26.6%) off, and the first misses. 49 more measured values have no calculated one. A measured peak's assignment to a bonding is itself often inferred, and some were measured on another shell, as Ga's and Ge's 3d. Of the shifts in the first two groups, O's 12 were 0.50 eV (32.1%) off. As a test of the frozen core, HSE06's shifts between gas molecules were set against all-electron ΔSCF in PySCF: O 1s was, on average over 15 shifts, 0.02 eV (1%) off. Each value is one atom's, in one small model, and atoms of one bonding differ by a few tenths of an eV in a glass. The core is frozen but for the hole."], "members": [{"member": "O188 in a stack of La-doped HfO₂/SiO₂ on Si(001), 0.4 Å into the amorphous SiO₂ from interface 3", "HSE06": -1.16, "r²SCAN": -1.19, "PBEsol": -1.12}, {"member": "O207 in a stack of La-doped HfO₂/SiO₂ on Si(001), 0.2 Å into the amorphous HfO₂ from interface 2", "HSE06": -1.16, "r²SCAN": -1.2, "PBEsol": -1.12}], "agreement": {"margin": 0.1, "all methods": {"on_each_member's_sign": {"agree": 2, "disagree": 0}, "on_each_pair's_order": {"agree": 0, "disagree": 0, "too_close_to_tell": 1}}, "r²SCAN against HSE06": {"on_each_member's_sign": {"agree": 2, "disagree": 0}, "on_each_pair's_order": {"agree": 0, "disagree": 0, "too_close_to_tell": 1}, "mean_difference": -0.035, "mean_absolute_difference_as_percent_of_the_mean_size": 3.0, "mean_absolute_difference_in_changes_between_members_as_percent_of_their_mean_size": null}, "PBEsol against HSE06": {"on_each_member's_sign": {"agree": 2, "disagree": 0}, "on_each_pair's_order": {"agree": 0, "disagree": 0, "too_close_to_tell": 1}, "mean_difference": 0.04, "mean_absolute_difference_as_percent_of_the_mean_size": 3.4, "mean_absolute_difference_in_changes_between_members_as_percent_of_their_mean_size": null}}}]}